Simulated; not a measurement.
{"material": "amorphous Nb₀.₇Ti₀.₃O₂.₃₅ on 4H-SiC", "family": "amorphous insulators on GaN and silicon carbide", "design": {"channel": "4H-SiC", "host": "Nb", "guest": "Ti", "share": 0.3, "nitrogen": 0}, "what": "one periodic stack of amorphous Nb₀.₇Ti₀.₃O₂.₃₅ and 4H-SiC(0001), with two interfaces", "formula": "Nb20Ti8C120H24O78Si120", "method": "Quenched from the melt with the learned potential PET-MAD, and partly relaxed in r²SCAN with the channel's inner planes held. The barriers use this stack's line-up, HSE06 edges for the channel, and dielectric-dependent PBE0 edges for the vibrating glass. The channel is two mirrored halves, whose backs are capped with hydrogen and face each other across a gap.", "check_against_measurements": {"summary": "Barriers for holes were compared with 18 photoemission values from three groups, mostly of simple oxides on GaN. A change of insulator within one group's values was 0.63 eV off, against 1.03 eV for predicting no change, but among the metal oxides alone it was hardly better than predicting no change. Barriers for electrons failed the same check (1.6 eV off, no better than no change), and oxynitrides, the interface's own dipole and the other properties are unchecked.", "properties": {"barrier for holes": {"bar": "missed, with an error in a change of 0.63 eV, where 0.5 was allowed and predicting no change gives 1.03", "least_change_taken_as_resolved": "0.65 eV"}}, "failed": {"barrier for electrons": "an error in a change of 1.63 eV, against a bar of 0.50 and 1.60 for predicting no change"}}, "known_limit": "Against 12 measured cases on GaN and SiC, ten of this method's conduction edges were within about 0.8 eV, as often high as low. MgO's was about 3 eV too low, and that of an oxide of Al and Ti 1.5 eV too high. So a change in the barrier for electrons between insulators was no better than predicting none.", "caveats": ["By our own rule, a cell is partly crystallised if its cations' strongest Bragg peak is over half a perfect crystal's. Glassy ones have 0.15 to 0.4 of it, and some lie between.", "The hybrid's gaps of these glasses can miss those of real films by about 2 eV either way. Silica's is 9.9 eV against a measured 8.9 (Afanas'ev and Stesmans, 2000), and MgO's barriers on GaN are 2.3 eV for holes and 0.1 for electrons, against a measured 1.2 and 2.8 (Supardan and colleagues, 2019)."], "quench_ps": 13.8, "partly_crystallised": false, "strongest_bragg_peak_of_the_cations": 0.279, "barriers_ev": {"electrons": 0.382, "holes": 1.792}, "r2scan_gap_at_one_k_point_ev": 2.3, "largest_force_left_ev_angstrom": 0.113, "structure_from_learned_potential": {"lattice_angstrom": [[9.228, 5.328, 0.0], [-9.228, 5.328, 0.0], [0.0, 0.0, 50.647]], "sites_fractional": [["Si", 0.9957, 0.4991, 0.5411], ["Si", 0.1697, 0.8338, 0.5411], ["Si", 0.008, 0.0068, 0.5426], ["Si", 0.1698, 0.3345, 0.5411], ["Si", 0.336, 0.6699, 0.5415], ["Si", 0.3368, 0.1691, 0.5413], ["Si", 0.5015, 0.5059, 0.5416], ["Si", 0.6689, 0.8378, 0.5415], ["Si", 0.5013, 0.0, 0.5401], ["Si", 0.6634, 0.3325, 0.5409], ["Si", 0.832, 0.6685, 0.5402], ["Si", 0.8332, 0.1661, 0.5405], ["C", 0.166, 0.6651, 0.5292], ["C", 0.3347, 0.0018, 0.5286], ["C", 0.1708, 0.1692, 0.5284], ["C", 0.334, 0.5026, 0.529], ["C", 0.5017, 0.8342, 0.528], ["C", 0.5002, 0.337, 0.529], ["C", 0.6675, 0.6706, 0.5287], ["C", 0.838, 0.0013, 0.5291], ["C", 0.6671, 0.1684, 0.5283], ["C", 0.8306, 0.5001, 0.5283], ["C", 0.0021, 0.8359, 0.5299], ["C", 0.0014, 0.3346, 0.5295], ["Si", 0.1666, 0.6662, 0.4916], ["Si", 0.3334, 0.0004, 0.4914], ["Si", 0.1673, 0.1669, 0.4914], ["Si", 0.3335, 0.5005, 0.4916], ["Si", 0.5003, 0.8333, 0.4912], ["Si", 0.4998, 0.334, 0.4915], ["Si", 0.6665, 0.6674, 0.4914], ["Si", 0.8343, 0.9999, 0.4917], ["Si", 0.6666, 0.167, 0.4912], ["Si", 0.8326, 0.4998, 0.4912], ["Si", 0.0004, 0.8342, 0.4918], ["Si", 0.0004, 0.3336, 0.4916], ["C", 0.1667, 0.5, 0.479], ["C", 0.3333, 0.8333, 0.479], ["C", 0.1667, 1.0, 0.479], ["C", 0.3333, 0.3333, 0.479], ["C", 0.5, 0.6667, 0.479], ["C", 0.5, 0.1667, 0.479], ["C", 0.6667, 0.5, 0.479], ["C", 0.8333, 0.8333, 0.479], ["C", 0.6667, 1.0, 0.479], ["C", 0.8333, 0.3333, 0.479], ["C", 0.0, 0.6667, 0.479], ["C", 0.0, 0.1667, 0.479], ["Si", 0.1667, 0.5, 0.4417], ["Si", 0.3333, 0.8333, 0.4417], ["Si", 0.1667, 1.0, 0.4417], ["Si", 0.3333, 0.3333, 0.4417], ["Si", 0.5, 0.6667, 0.4417], ["Si", 0.5, 0.1667, 0.4417], ["Si", 0.6667, 0.5, 0.4417], ["Si", 0.8333, 0.8333, 0.4417], ["Si", 0.6667, 1.0, 0.4417], ["Si", 0.8333, 0.3333, 0.4417], ["Si", 0.0, 0.6667, 0.4417], ["Si", 0.0, 0.1667, 0.4417], ["C", 0.1667, 0.6667, 0.4292], ["C", 0.3333, 0.0, 0.4292], ["C", 0.1667, 0.1667, 0.4292], ["C", 0.3333, 0.5, 0.4292], ["C", 0.5, 0.8333, 0.4292], ["C", 0.5, 0.3333, 0.4292], ["C", 0.6667, 0.6667, 0.4292], ["C", 0.8333, 0.0, 0.4292], ["C", 0.6667, 0.1667, 0.4292], ["C", 0.8333, 0.5, 0.4292], ["C", 0.0, 0.8333, 0.4292], ["C", 0.0, 0.3333, 0.4292], ["Si", 0.1667, 0.6667, 0.3919], ["Si", 0.3333, 0.0, 0.3919], ["Si", 0.1667, 0.1667, 0.3919], ["Si", 0.3333, 0.5, 0.3919], ["Si", 0.5, 0.8333, 0.3919], ["Si", 0.5, 0.3333, 0.3919], ["Si", 0.6667, 0.6667, 0.3919], ["Si", 0.8333, 0.0, 0.3919], ["Si", 0.6667, 0.1667, 0.3919], ["Si", 0.8333, 0.5, 0.3919], ["Si", 0.0, 0.8333, 0.3919], ["Si", 0.0, 0.3333, 0.3919], ["C", 1.0, 0.5, 0.3796], ["C", 0.1667, 0.8333, 0.3796], ["C", 0.0, 0.0, 0.3796], ["C", 0.1667, 0.3333, 0.3796], ["C", 0.3333, 0.6667, 0.3796], ["C", 0.3333, 0.1667, 0.3796], ["C", 0.5, 0.5, 0.3796], ["C", 0.6667, 0.8333, 0.3796], ["C", 0.5, 1.0, 0.3796], ["C", 0.6667, 0.3333, 0.3796], ["C", 0.8333, 0.6667, 0.3796], ["C", 0.8333, 0.1667, 0.3796], ["Si", 1.0, 0.5, 0.3422], ["Si", 0.1667, 0.8333, 0.3422], ["Si", 0.0, 0.0, 0.3422], ["Si", 0.1667, 0.3333, 0.3422], ["Si", 0.3333, 0.6667, 0.3422], ["Si", 0.3333, 0.1667, 0.3422], ["Si", 0.5, 0.5, 0.3422], ["Si", 0.6667, 0.8333, 0.3422], ["Si", 0.5, 1.0, 0.3422], ["Si", 0.6667, 0.3333, 0.3422], ["Si", 0.8333, 0.6667, 0.3422], ["Si", 0.8333, 0.1667, 0.3422], ["C", 0.1667, 0.6667, 0.3298], ["C", 0.3333, 0.0, 0.3298], ["C", 0.1667, 0.1667, 0.3298], ["C", 0.3333, 0.5, 0.3298], ["C", 0.5, 0.8333, 0.3298], ["C", 0.5, 0.3333, 0.3298], ["C", 0.6667, 0.6667, 0.3298], ["C", 0.8333, 0.0, 0.3298], ["C", 0.6667, 0.1667, 0.3298], ["C", 0.8333, 0.5, 0.3298], ["C", 0.0, 0.8333, 0.3298], ["C", 0.0, 0.3333, 0.3298], ["H", 0.1667, 0.6667, 0.3086], ["H", 0.3333, 0.0, 0.3086], ["H", 0.1667, 0.1667, 0.3086], ["H", 0.3333, 0.5, 0.3086], ["H", 0.5, 0.8333, 0.3086], ["H", 0.5, 0.3333, 0.3086], ["H", 0.6667, 0.6667, 0.3086], ["H", 0.8333, 0.0, 0.3086], ["H", 0.6667, 0.1667, 0.3086], ["H", 0.8333, 0.5, 0.3086], ["H", 0.0, 0.8333, 0.3086], ["H", 0.0, 0.3333, 0.3086], ["Si", 0.9982, 0.5012, 0.0005], ["Si", 0.1631, 0.8322, 0.0011], ["Si", 0.0045, 0.0023, 0.9991], ["Si", 0.1738, 0.3394, 0.9984], ["Si", 0.3323, 0.669, 0.0015], ["Si", 0.3304, 0.1628, 0.999], ["Si", 0.501, 0.5054, 0.9994], ["Si", 0.6733, 0.8326, 0.9991], ["Si", 0.5025, 0.0018, 0.9994], ["Si", 0.6665, 0.3318, 0.0009], ["Si", 0.8294, 0.6621, 0.0001], ["Si", 0.8324, 0.1674, 0.9995], ["C", 0.1651, 0.6669, 0.013], ["C", 0.3337, 0.9988, 0.0121], ["C", 0.1688, 0.1702, 0.0118], ["C", 0.3352, 0.5035, 0.0128], ["C", 0.5039, 0.8348, 0.0112], ["C", 0.4979, 0.3336, 0.0108], ["C", 0.6671, 0.6664, 0.0128], ["C", 0.8362, 0.0019, 0.0114], ["C", 0.6665, 0.1662, 0.013], ["C", 0.8323, 0.4987, 0.0131], ["C", 0.9964, 0.8319, 0.0124], ["C", 0.0024, 0.3346, 0.0109], ["Si", 0.1662, 0.6665, 0.0501], ["Si", 0.3337, 0.0001, 0.0496], ["Si", 0.1671, 0.1676, 0.0492], ["Si", 0.3337, 0.5003, 0.0498], ["Si", 0.5012, 0.8338, 0.0493], ["Si", 0.4992, 0.3334, 0.0491], ["Si", 0.6667, 0.6667, 0.0498], ["Si", 0.8339, 0.0003, 0.0492], ["Si", 0.6665, 0.1664, 0.0499], ["Si", 0.8332, 0.4999, 0.05], ["Si", 0.9989, 0.8331, 0.0496], ["Si", 0.0006, 0.3333, 0.0491], ["C", 0.1667, 0.5, 0.062], ["C", 0.3333, 0.8333, 0.062], ["C", 0.1667, 1.0, 0.062], ["C", 0.3333, 0.3333, 0.062], ["C", 0.5, 0.6667, 0.062], ["C", 0.5, 0.1667, 0.062], ["C", 0.6667, 0.5, 0.062], ["C", 0.8333, 0.8333, 0.062], ["C", 0.6667, 1.0, 0.062], ["C", 0.8333, 0.3333, 0.062], ["C", 0.0, 0.6667, 0.062], ["C", 0.0, 0.1667, 0.062], ["Si", 0.1667, 0.5, 0.0994], ["Si", 0.3333, 0.8333, 0.0994], ["Si", 0.1667, 1.0, 0.0994], ["Si", 0.3333, 0.3333, 0.0994], ["Si", 0.5, 0.6667, 0.0994], ["Si", 0.5, 0.1667, 0.0994], ["Si", 0.6667, 0.5, 0.0994], ["Si", 0.8333, 0.8333, 0.0994], ["Si", 0.6667, 1.0, 0.0994], ["Si", 0.8333, 0.3333, 0.0994], ["Si", 0.0, 0.6667, 0.0994], ["Si", 0.0, 0.1667, 0.0994], ["C", 0.1667, 0.6667, 0.1119], ["C", 0.3333, 0.0, 0.1119], ["C", 0.1667, 0.1667, 0.1119], ["C", 0.3333, 0.5, 0.1119], ["C", 0.5, 0.8333, 0.1119], ["C", 0.5, 0.3333, 0.1119], ["C", 0.6667, 0.6667, 0.1119], ["C", 0.8333, 0.0, 0.1119], ["C", 0.6667, 0.1667, 0.1119], ["C", 0.8333, 0.5, 0.1119], ["C", 0.0, 0.8333, 0.1119], ["C", 0.0, 0.3333, 0.1119], ["Si", 0.1667, 0.6667, 0.1492], ["Si", 0.3333, 0.0, 0.1492], ["Si", 0.1667, 0.1667, 0.1492], ["Si", 0.3333, 0.5, 0.1492], ["Si", 0.5, 0.8333, 0.1492], ["Si", 0.5, 0.3333, 0.1492], ["Si", 0.6667, 0.6667, 0.1492], ["Si", 0.8333, 0.0, 0.1492], ["Si", 0.6667, 0.1667, 0.1492], ["Si", 0.8333, 0.5, 0.1492], ["Si", 0.0, 0.8333, 0.1492], ["Si", 0.0, 0.3333, 0.1492], ["C", 1.0, 0.5, 0.1615], ["C", 0.1667, 0.8333, 0.1615], ["C", 0.0, 0.0, 0.1615], ["C", 0.1667, 0.3333, 0.1615], ["C", 0.3333, 0.6667, 0.1615], ["C", 0.3333, 0.1667, 0.1615], ["C", 0.5, 0.5, 0.1615], ["C", 0.6667, 0.8333, 0.1615], ["C", 0.5, 1.0, 0.1615], ["C", 0.6667, 0.3333, 0.1615], ["C", 0.8333, 0.6667, 0.1615], ["C", 0.8333, 0.1667, 0.1615], ["Si", 1.0, 0.5, 0.1989], ["Si", 0.1667, 0.8333, 0.1989], ["Si", 0.0, 0.0, 0.1989], ["Si", 0.1667, 0.3333, 0.1989], ["Si", 0.3333, 0.6667, 0.1989], ["Si", 0.3333, 0.1667, 0.1989], ["Si", 0.5, 0.5, 0.1989], ["Si", 0.6667, 0.8333, 0.1989], ["Si", 0.5, 1.0, 0.1989], ["Si", 0.6667, 0.3333, 0.1989], ["Si", 0.8333, 0.6667, 0.1989], ["Si", 0.8333, 0.1667, 0.1989], ["C", 0.1667, 0.6667, 0.2113], ["C", 0.3333, 0.0, 0.2113], ["C", 0.1667, 0.1667, 0.2113], ["C", 0.3333, 0.5, 0.2113], ["C", 0.5, 0.8333, 0.2113], ["C", 0.5, 0.3333, 0.2113], ["C", 0.6667, 0.6667, 0.2113], ["C", 0.8333, 0.0, 0.2113], ["C", 0.6667, 0.1667, 0.2113], ["C", 0.8333, 0.5, 0.2113], ["C", 0.0, 0.8333, 0.2113], ["C", 0.0, 0.3333, 0.2113], ["H", 0.1667, 0.6667, 0.2324], ["H", 0.3333, 0.0, 0.2324], ["H", 0.1667, 0.1667, 0.2324], ["H", 0.3333, 0.5, 0.2324], ["H", 0.5, 0.8333, 0.2324], ["H", 0.5, 0.3333, 0.2324], ["H", 0.6667, 0.6667, 0.2324], ["H", 0.8333, 0.0, 0.2324], ["H", 0.6667, 0.1667, 0.2324], ["H", 0.8333, 0.5, 0.2324], ["H", 0.0, 0.8333, 0.2324], ["H", 0.0, 0.3333, 0.2324], ["O", 0.2192, 0.7099, 0.6224], ["O", 0.9911, 0.5163, 0.9679], ["O", 0.7231, 0.0024, 0.9237], ["O", 0.3627, 0.8026, 0.8865], ["Nb", 0.9634, 0.2289, 0.6456], ["Nb", 0.3242, 0.9593, 0.8905], ["O", 0.6948, 0.824, 0.967], ["Nb", 0.0216, 0.0162, 0.8274], ["O", 0.7335, 0.7991, 0.9011], ["O", 0.9443, 0.6131, 0.6221], ["O", 0.2162, 0.5557, 0.9247], ["Nb", 0.8293, 0.5178, 0.5943], ["O", 0.9264, 0.9796, 0.861], ["O", 0.1139, 0.1945, 0.6274], ["O", 0.5065, 0.6732, 0.9254], ["O", 0.8196, 0.1509, 0.5723], ["O", 0.1282, 0.9169, 0.8202], ["O", 0.9697, 0.5814, 0.9217], ["O", 0.6398, 0.3025, 0.6925], ["O", 0.3435, 0.176, 0.5741], ["Ti", 0.0634, 0.5493, 0.639], ["Ti", 0.3021, 0.3465, 0.651], ["O", 0.603, 0.0031, 0.6913], ["O", 0.6068, 0.8735, 0.7304], ["O", 0.6452, 0.6853, 0.6251], ["O", 0.5218, 0.2165, 0.6495], ["O", 0.3481, 0.683, 0.5739], ["O", 0.3151, 0.6668, 0.9685], ["O", 0.3772, 0.9408, 0.7461], ["O", 0.3147, 0.0944, 0.9156], ["Nb", 0.7516, 0.9685, 0.7018], ["O", 0.6746, 0.4096, 0.6194], ["O", 0.2041, 0.3468, 0.7195], ["Nb", 0.1405, 0.6587, 0.9411], ["O", 0.7533, 0.3005, 0.9231], ["O", 0.9652, 0.4918, 0.5732], ["O", 0.6735, 0.3294, 0.9686], ["O", 0.6445, 0.1513, 0.6122], ["O", 0.6746, 0.5252, 0.9247], ["Nb", 0.0865, 0.1945, 0.7435], ["O", 0.2121, 0.84, 0.9248], ["O", 0.1784, 0.3255, 0.5735], ["O", 0.3993, 0.1217, 0.7915], ["O", 0.8321, 0.0606, 0.6238], ["O", 0.3135, 0.1344, 0.9668], ["O", 0.5015, 0.9953, 0.5722], ["O", 0.5012, 0.5311, 0.9671], ["O", 0.0302, 0.0055, 0.9676], ["O", 0.6381, 0.9284, 0.8667], ["O", 0.1731, 0.0792, 0.7546], ["O", 0.1867, 0.8304, 0.5731], ["Nb", 0.1655, 0.488, 0.7014], ["O", 0.01, 0.4452, 0.7176], ["O", 0.1326, 0.5873, 0.6712], ["Ti", 0.6486, 0.6437, 0.6608], ["O", 0.5044, 0.5267, 0.5737], ["O", 0.8678, 0.3494, 0.6546], ["Nb", 0.4923, 0.6479, 0.6015], ["O", 0.3587, 0.0163, 0.6146], ["Ti", 0.3467, 0.0909, 0.7564], ["Nb", 0.9583, 0.9186, 0.8952], ["O", 0.516, 0.0111, 0.967], ["Nb", 0.6914, 0.0212, 0.5988], ["O", 0.1045, 0.8838, 0.8833], ["Nb", 0.7935, 0.4712, 0.9412], ["Ti", 0.7077, 0.3681, 0.6597], ["O", 0.881, 0.1162, 0.6757], ["O", 0.9188, 0.8074, 0.9292], ["Nb", 0.3282, 0.8453, 0.5987], ["O", 0.9039, 0.0628, 0.7269], ["O", 0.914, 0.002, 0.8012], ["Nb", 0.7083, 0.7157, 0.9373], ["O", 0.3218, 0.6828, 0.7119], ["O", 0.3516, 0.5181, 0.6213], ["O", 0.3692, 0.2839, 0.6182], ["O", 0.5184, 0.0276, 0.91], ["O", 0.1468, 0.353, 0.6673], ["O", 0.2987, 0.2116, 0.6737], ["O", 0.6663, 0.846, 0.5738], ["Ti", 0.308, 0.0739, 0.8236], ["O", 0.5091, 0.8437, 0.6124], ["Ti", 0.3463, 0.5383, 0.9476], ["Nb", 0.5008, 0.2188, 0.6083], ["O", 0.0707, 0.0718, 0.9166], ["Nb", 0.1702, 0.9979, 0.9426], ["Ti", 0.1842, 0.1907, 0.5942], ["O", 0.0405, 0.0329, 0.5748], ["Nb", 0.4361, 0.1726, 0.69], ["O", 0.4232, 0.2058, 0.7269], ["O", 0.3598, 0.9763, 0.6934], ["O", 0.2072, 0.371, 0.9665], ["O", 0.0459, 0.398, 0.621], ["O", 0.7219, 0.8036, 0.6831], ["O", 0.4627, 0.5008, 0.6663], ["Nb", 0.6664, 0.1161, 0.9406], ["O", 0.3731, 0.048, 0.857], ["O", 0.2188, 0.1793, 0.828], ["O", 0.8217, 0.6575, 0.573], ["O", 0.6547, 0.3342, 0.5736], ["Nb", 0.4438, 0.8793, 0.7173], ["O", 0.8051, 0.6339, 0.9679], ["O", 0.7529, 0.5585, 0.665], ["Nb", 0.5665, 0.8686, 0.8971], ["O", 0.0647, 0.278, 0.7703], ["O", 0.8146, 0.1664, 0.9675], ["O", 0.153, 0.8249, 0.9688]]}, "structure_after_r2scan": {"lattice_angstrom": [[9.228, 5.328, 0.0], [-9.228, 5.328, 0.0], [0.0, 0.0, 50.647]], "sites_fractional": [["Si", 0.9938, 0.4971, 0.5415], ["Si", 0.1681, 0.8318, 0.541], ["Si", 0.0063, 0.004, 0.5424], ["Si", 0.1684, 0.332, 0.5414], ["Si", 0.334, 0.6675, 0.5411], ["Si", 0.3358, 0.1669, 0.5411], ["Si", 0.4999, 0.5031, 0.5414], ["Si", 0.6673, 0.8352, 0.5412], ["Si", 0.4996, 0.9982, 0.5402], ["Si", 0.6623, 0.3299, 0.5405], ["Si", 0.8305, 0.6659, 0.5407], ["Si", 0.8315, 0.1637, 0.5405], ["C", 0.1641, 0.6631, 0.5292], ["C", 0.3333, 0.9998, 0.5285], ["C", 0.1696, 0.1673, 0.5285], ["C", 0.3325, 0.5003, 0.529], ["C", 0.5002, 0.8327, 0.5281], ["C", 0.4992, 0.3349, 0.5289], ["C", 0.6666, 0.6683, 0.5288], ["C", 0.8367, 0.9996, 0.5291], ["C", 0.6659, 0.1661, 0.5283], ["C", 0.8297, 0.4985, 0.5284], ["C", 0.0004, 0.8334, 0.53], ["C", 0.0, 0.3327, 0.5299], ["Si", 0.166, 0.6656, 0.4917], ["Si", 0.3332, 0.0, 0.4914], ["Si", 0.1672, 0.1666, 0.4914], ["Si", 0.3331, 0.5, 0.4916], ["Si", 0.5, 0.8331, 0.4913], ["Si", 0.4996, 0.3337, 0.4915], ["Si", 0.6665, 0.667, 0.4915], ["Si", 0.8342, 0.9996, 0.4917], ["Si", 0.6664, 0.1665, 0.4912], ["Si", 0.8324, 0.4996, 0.4913], ["Si", 1.0, 0.8336, 0.4919], ["Si", 0.0002, 0.3334, 0.4918], ["C", 0.1667, 0.5, 0.479], ["C", 0.3333, 0.8333, 0.479], ["C", 0.1667, 1.0, 0.479], ["C", 0.3333, 0.3333, 0.479], ["C", 0.5, 0.6667, 0.479], ["C", 0.5, 0.1667, 0.479], ["C", 0.6667, 0.5, 0.479], ["C", 0.8333, 0.8333, 0.479], ["C", 0.6667, 1.0, 0.479], ["C", 0.8333, 0.3333, 0.479], ["C", 0.0, 0.6667, 0.479], ["C", 0.0, 0.1667, 0.479], ["Si", 0.1667, 0.5, 0.4417], ["Si", 0.3333, 0.8333, 0.4417], ["Si", 0.1667, 1.0, 0.4417], ["Si", 0.3333, 0.3333, 0.4417], ["Si", 0.5, 0.6667, 0.4417], ["Si", 0.5, 0.1667, 0.4417], ["Si", 0.6667, 0.5, 0.4417], ["Si", 0.8333, 0.8333, 0.4417], ["Si", 0.6667, 1.0, 0.4417], ["Si", 0.8333, 0.3333, 0.4417], ["Si", 0.0, 0.6667, 0.4417], ["Si", 0.0, 0.1667, 0.4417], ["C", 0.1667, 0.6667, 0.4292], ["C", 0.3333, 0.0, 0.4292], ["C", 0.1667, 0.1667, 0.4292], ["C", 0.3333, 0.5, 0.4292], ["C", 0.5, 0.8333, 0.4292], ["C", 0.5, 0.3333, 0.4292], ["C", 0.6667, 0.6667, 0.4292], ["C", 0.8333, 0.0, 0.4292], ["C", 0.6667, 0.1667, 0.4292], ["C", 0.8333, 0.5, 0.4292], ["C", 0.0, 0.8333, 0.4292], ["C", 0.0, 0.3333, 0.4292], ["Si", 0.1667, 0.6667, 0.3919], ["Si", 0.3333, 0.0, 0.3919], ["Si", 0.1667, 0.1667, 0.3919], ["Si", 0.3333, 0.5, 0.3919], ["Si", 0.5, 0.8333, 0.3919], ["Si", 0.5, 0.3333, 0.3919], ["Si", 0.6667, 0.6667, 0.3919], ["Si", 0.8333, 0.0, 0.3919], ["Si", 0.6667, 0.1667, 0.3919], ["Si", 0.8333, 0.5, 0.3919], ["Si", 0.0, 0.8333, 0.3919], ["Si", 0.0, 0.3333, 0.3919], ["C", 1.0, 0.5, 0.3796], ["C", 0.1667, 0.8333, 0.3796], ["C", 0.0, 0.0, 0.3796], ["C", 0.1667, 0.3333, 0.3796], ["C", 0.3333, 0.6667, 0.3796], ["C", 0.3333, 0.1667, 0.3796], ["C", 0.5, 0.5, 0.3796], ["C", 0.6667, 0.8333, 0.3796], ["C", 0.5, 1.0, 0.3796], ["C", 0.6667, 0.3333, 0.3796], ["C", 0.8333, 0.6667, 0.3796], ["C", 0.8333, 0.1667, 0.3796], ["Si", 1.0, 0.5, 0.3422], ["Si", 0.1667, 0.8333, 0.3422], ["Si", 0.0, 0.0, 0.3422], ["Si", 0.1667, 0.3333, 0.3422], ["Si", 0.3333, 0.6667, 0.3422], ["Si", 0.3333, 0.1667, 0.3422], ["Si", 0.5, 0.5, 0.3422], ["Si", 0.6667, 0.8333, 0.3422], ["Si", 0.5, 1.0, 0.3422], ["Si", 0.6667, 0.3333, 0.3422], ["Si", 0.8333, 0.6667, 0.3422], ["Si", 0.8333, 0.1667, 0.3422], ["C", 0.1667, 0.6667, 0.3298], ["C", 0.3333, 0.0, 0.3298], ["C", 0.1667, 0.1667, 0.3298], ["C", 0.3333, 0.5, 0.3298], ["C", 0.5, 0.8333, 0.3298], ["C", 0.5, 0.3333, 0.3298], ["C", 0.6667, 0.6667, 0.3298], ["C", 0.8333, 0.0, 0.3298], ["C", 0.6667, 0.1667, 0.3298], ["C", 0.8333, 0.5, 0.3298], ["C", 0.0, 0.8333, 0.3298], ["C", 0.0, 0.3333, 0.3298], ["H", 0.1667, 0.6667, 0.3086], ["H", 0.3333, 0.0, 0.3086], ["H", 0.1667, 0.1667, 0.3086], ["H", 0.3333, 0.5, 0.3086], ["H", 0.5, 0.8333, 0.3086], ["H", 0.5, 0.3333, 0.3086], ["H", 0.6667, 0.6667, 0.3086], ["H", 0.8333, 0.0, 0.3086], ["H", 0.6667, 0.1667, 0.3086], ["H", 0.8333, 0.5, 0.3086], ["H", 0.0, 0.8333, 0.3086], ["H", 0.0, 0.3333, 0.3086], ["Si", 0.9973, 0.501, 0.0006], ["Si", 0.163, 0.832, 0.0013], ["Si", 0.0043, 0.0012, 0.9991], ["Si", 0.1725, 0.3381, 0.9987], ["Si", 0.3312, 0.668, 0.0015], ["Si", 0.3308, 0.1633, 0.9996], ["Si", 0.5002, 0.5052, 0.9995], ["Si", 0.672, 0.8318, 0.9992], ["Si", 0.502, 0.0015, 0.9995], ["Si", 0.6662, 0.3314, 0.001], ["Si", 0.828, 0.661, 0.0003], ["Si", 0.8318, 0.1668, 0.9995], ["C", 0.1647, 0.6666, 0.0131], ["C", 0.3335, 0.9987, 0.0122], ["C", 0.1681, 0.1694, 0.0119], ["C", 0.3342, 0.5028, 0.0129], ["C", 0.5028, 0.834, 0.0112], ["C", 0.4981, 0.3339, 0.0109], ["C", 0.6664, 0.6661, 0.013], ["C", 0.836, 0.0014, 0.0112], ["C", 0.6661, 0.1658, 0.013], ["C", 0.8317, 0.4982, 0.0132], ["C", 0.9959, 0.831, 0.0124], ["C", 0.0015, 0.3342, 0.0109], ["Si", 0.166, 0.6664, 0.0501], ["Si", 0.3336, 0.9999, 0.0496], ["Si", 0.1669, 0.1674, 0.0493], ["Si", 0.3335, 0.5002, 0.0498], ["Si", 0.501, 0.8335, 0.0493], ["Si", 0.4992, 0.3334, 0.0492], ["Si", 0.6665, 0.6666, 0.0498], ["Si", 0.834, 0.0001, 0.0491], ["Si", 0.6664, 0.1662, 0.0498], ["Si", 0.8331, 0.4997, 0.05], ["Si", 0.9986, 0.8327, 0.0496], ["Si", 0.0004, 0.3332, 0.0491], ["C", 0.1667, 0.5, 0.062], ["C", 0.3333, 0.8333, 0.062], ["C", 0.1667, 1.0, 0.062], ["C", 0.3333, 0.3333, 0.062], ["C", 0.5, 0.6667, 0.062], ["C", 0.5, 0.1667, 0.062], ["C", 0.6667, 0.5, 0.062], ["C", 0.8333, 0.8333, 0.062], ["C", 0.6667, 1.0, 0.062], ["C", 0.8333, 0.3333, 0.062], ["C", 0.0, 0.6667, 0.062], ["C", 0.0, 0.1667, 0.062], ["Si", 0.1667, 0.5, 0.0994], ["Si", 0.3333, 0.8333, 0.0994], ["Si", 0.1667, 1.0, 0.0994], ["Si", 0.3333, 0.3333, 0.0994], ["Si", 0.5, 0.6667, 0.0994], ["Si", 0.5, 0.1667, 0.0994], ["Si", 0.6667, 0.5, 0.0994], ["Si", 0.8333, 0.8333, 0.0994], ["Si", 0.6667, 1.0, 0.0994], ["Si", 0.8333, 0.3333, 0.0994], ["Si", 0.0, 0.6667, 0.0994], ["Si", 0.0, 0.1667, 0.0994], ["C", 0.1667, 0.6667, 0.1119], ["C", 0.3333, 0.0, 0.1119], ["C", 0.1667, 0.1667, 0.1119], ["C", 0.3333, 0.5, 0.1119], ["C", 0.5, 0.8333, 0.1119], ["C", 0.5, 0.3333, 0.1119], ["C", 0.6667, 0.6667, 0.1119], ["C", 0.8333, 0.0, 0.1119], ["C", 0.6667, 0.1667, 0.1119], ["C", 0.8333, 0.5, 0.1119], ["C", 0.0, 0.8333, 0.1119], ["C", 0.0, 0.3333, 0.1119], ["Si", 0.1667, 0.6667, 0.1492], ["Si", 0.3333, 0.0, 0.1492], ["Si", 0.1667, 0.1667, 0.1492], ["Si", 0.3333, 0.5, 0.1492], ["Si", 0.5, 0.8333, 0.1492], ["Si", 0.5, 0.3333, 0.1492], ["Si", 0.6667, 0.6667, 0.1492], ["Si", 0.8333, 0.0, 0.1492], ["Si", 0.6667, 0.1667, 0.1492], ["Si", 0.8333, 0.5, 0.1492], ["Si", 0.0, 0.8333, 0.1492], ["Si", 0.0, 0.3333, 0.1492], ["C", 1.0, 0.5, 0.1615], ["C", 0.1667, 0.8333, 0.1615], ["C", 0.0, 0.0, 0.1615], ["C", 0.1667, 0.3333, 0.1615], ["C", 0.3333, 0.6667, 0.1615], ["C", 0.3333, 0.1667, 0.1615], ["C", 0.5, 0.5, 0.1615], ["C", 0.6667, 0.8333, 0.1615], ["C", 0.5, 1.0, 0.1615], ["C", 0.6667, 0.3333, 0.1615], ["C", 0.8333, 0.6667, 0.1615], ["C", 0.8333, 0.1667, 0.1615], ["Si", 1.0, 0.5, 0.1989], ["Si", 0.1667, 0.8333, 0.1989], ["Si", 0.0, 0.0, 0.1989], ["Si", 0.1667, 0.3333, 0.1989], ["Si", 0.3333, 0.6667, 0.1989], ["Si", 0.3333, 0.1667, 0.1989], ["Si", 0.5, 0.5, 0.1989], ["Si", 0.6667, 0.8333, 0.1989], ["Si", 0.5, 1.0, 0.1989], ["Si", 0.6667, 0.3333, 0.1989], ["Si", 0.8333, 0.6667, 0.1989], ["Si", 0.8333, 0.1667, 0.1989], ["C", 0.1667, 0.6667, 0.2113], ["C", 0.3333, 0.0, 0.2113], ["C", 0.1667, 0.1667, 0.2113], ["C", 0.3333, 0.5, 0.2113], ["C", 0.5, 0.8333, 0.2113], ["C", 0.5, 0.3333, 0.2113], ["C", 0.6667, 0.6667, 0.2113], ["C", 0.8333, 0.0, 0.2113], ["C", 0.6667, 0.1667, 0.2113], ["C", 0.8333, 0.5, 0.2113], ["C", 0.0, 0.8333, 0.2113], ["C", 0.0, 0.3333, 0.2113], ["H", 0.1667, 0.6667, 0.2324], ["H", 0.3333, 0.0, 0.2324], ["H", 0.1667, 0.1667, 0.2324], ["H", 0.3333, 0.5, 0.2324], ["H", 0.5, 0.8333, 0.2324], ["H", 0.5, 0.3333, 0.2324], ["H", 0.6667, 0.6667, 0.2324], ["H", 0.8333, 0.0, 0.2324], ["H", 0.6667, 0.1667, 0.2324], ["H", 0.8333, 0.5, 0.2324], ["H", 0.0, 0.8333, 0.2324], ["H", 0.0, 0.3333, 0.2324], ["O", 0.2054, 0.6967, 0.6211], ["O", 0.9902, 0.5171, 0.968], ["O", 0.7238, 0.0038, 0.9241], ["O", 0.3629, 0.8023, 0.8866], ["Nb", 0.9465, 0.2084, 0.6455], ["Nb", 0.3235, 0.9564, 0.8905], ["O", 0.6916, 0.8227, 0.9671], ["Nb", 0.0122, 0.9972, 0.8285], ["O", 0.7222, 0.7959, 0.9015], ["O", 0.9297, 0.5924, 0.6233], ["O", 0.2098, 0.5517, 0.9249], ["Nb", 0.8203, 0.5084, 0.5945], ["O", 0.9184, 0.9678, 0.862], ["O", 0.1071, 0.1733, 0.6276], ["O", 0.4983, 0.6685, 0.9259], ["O", 0.8153, 0.1459, 0.5724], ["O", 0.1205, 0.8998, 0.8211], ["O", 0.9675, 0.5838, 0.9218], ["O", 0.6367, 0.2844, 0.693], ["O", 0.343, 0.1716, 0.5741], ["Ti", 0.0572, 0.5285, 0.6377], ["Ti", 0.2833, 0.2933, 0.653], ["O", 0.5574, 0.0007, 0.6935], ["O", 0.5697, 0.8566, 0.7288], ["O", 0.6273, 0.6653, 0.6262], ["O", 0.5211, 0.1924, 0.6505], ["O", 0.3437, 0.6791, 0.5736], ["O", 0.3118, 0.6636, 0.9685], ["O", 0.319, 0.8827, 0.7486], ["O", 0.3139, 0.0953, 0.9156], ["Nb", 0.7108, 0.9524, 0.7006], ["O", 0.6605, 0.3945, 0.6195], ["O", 0.1922, 0.3163, 0.72], ["Nb", 0.1383, 0.6579, 0.9412], ["O", 0.7522, 0.3006, 0.9232], ["O", 0.9613, 0.4887, 0.5737], ["O", 0.6734, 0.328, 0.9687], ["O", 0.6421, 0.1425, 0.6126], ["O", 0.6648, 0.5179, 0.9254], ["Nb", 0.0579, 0.1568, 0.7408], ["O", 0.2144, 0.8412, 0.9251], ["O", 0.1771, 0.32, 0.5738], ["O", 0.3818, 0.0985, 0.79], ["O", 0.8283, 0.0428, 0.6223], ["O", 0.3177, 0.1388, 0.9672], ["O", 0.4987, 0.9944, 0.5725], ["O", 0.499, 0.5312, 0.9672], ["O", 0.0316, 0.0035, 0.9675], ["O", 0.6421, 0.9414, 0.8672], ["O", 0.1528, 0.0516, 0.752], ["O", 0.1837, 0.8283, 0.573], ["Nb", 0.147, 0.4472, 0.7003], ["O", 0.9806, 0.392, 0.7134], ["O", 0.1413, 0.5541, 0.6686], ["Ti", 0.6139, 0.618, 0.6613], ["O", 0.5004, 0.5182, 0.5735], ["O", 0.8651, 0.3439, 0.6543], ["Nb", 0.4816, 0.6363, 0.6011], ["O", 0.3554, 0.0057, 0.615], ["Ti", 0.3224, 0.0547, 0.7553], ["Nb", 0.9537, 0.9113, 0.8961], ["O", 0.5147, 0.0109, 0.9671], ["Nb", 0.6865, 0.0104, 0.5979], ["O", 0.1031, 0.8808, 0.8842], ["Nb", 0.7908, 0.4706, 0.9414], ["Ti", 0.6994, 0.3557, 0.6606], ["O", 0.8262, 0.095, 0.6734], ["O", 0.9032, 0.7957, 0.929], ["Nb", 0.321, 0.8346, 0.5983], ["O", 0.874, 0.0285, 0.723], ["O", 0.9048, 0.9802, 0.8022], ["Nb", 0.6966, 0.7079, 0.9379], ["O", 0.2867, 0.641, 0.7142], ["O", 0.3349, 0.5091, 0.6189], ["O", 0.3641, 0.2637, 0.6197], ["O", 0.5159, 0.0271, 0.9104], ["O", 0.1178, 0.2969, 0.669], ["O", 0.2997, 0.1724, 0.6753], ["O", 0.6632, 0.8416, 0.5736], ["Ti", 0.2984, 0.0589, 0.823], ["O", 0.5026, 0.8352, 0.6122], ["Ti", 0.3402, 0.5331, 0.9475], ["Nb", 0.4976, 0.2049, 0.6065], ["O", 0.0673, 0.0644, 0.9172], ["Nb", 0.178, 0.0021, 0.9434], ["Ti", 0.1796, 0.1817, 0.594], ["O", 0.0378, 0.0271, 0.5746], ["Nb", 0.4419, 0.1226, 0.6884], ["O", 0.4227, 0.1532, 0.7261], ["O", 0.3065, 0.9177, 0.6931], ["O", 0.2047, 0.3668, 0.9668], ["O", 0.0337, 0.3724, 0.6205], ["O", 0.6699, 0.7835, 0.6822], ["O", 0.4283, 0.4684, 0.6658], ["Nb", 0.6662, 0.1164, 0.9409], ["O", 0.3679, 0.0418, 0.8567], ["O", 0.2073, 0.1622, 0.8271], ["O", 0.8193, 0.6532, 0.5736], ["O", 0.6527, 0.3271, 0.5734], ["Nb", 0.3896, 0.8398, 0.7181], ["O", 0.8011, 0.6302, 0.9683], ["O", 0.7242, 0.54, 0.6665], ["Nb", 0.5699, 0.8716, 0.897], ["O", 0.03, 0.2331, 0.7679], ["O", 0.8144, 0.1663, 0.9675], ["O", 0.1551, 0.8262, 0.9689]]}, "definitions": "The barrier for holes is the channel's valence edge less the insulator's, and that for electrons is the insulator's conduction edge less the channel's. By our own rule, the glass's valence edge passes over one filled level for every 20 anions, which in oxides usually puts it 0.2 to 0.7 eV under the highest, and with nitrogen can put it further. Its conduction edge passes over up to as many empty levels that are spread over fewer than ten atoms.", "run_times": ["r²SCAN and HSE06 on the channel's crystal (8 atoms): 8 s on 16 vCPUs (Intel Xeon).", "melt, quench and vibrations of the glass with PET-MAD, 6 runs (104 atoms): 1,770 to 3,631 s each on 4 vCPUs (AMD EPYC).", "r²SCAN relaxation of the glass in the DFT code, 6 runs (104 atoms): 393 to 1,127 s each on 16 vCPUs (AMD EPYC, Intel Xeon).", "levels of the glass in the DFT code, once with HSE06 and twice with dielectric-dependent PBE0, 6 runs (104 atoms): 400 to 1,163 s each on 16 vCPUs (AMD EPYC, Intel Xeon).", "melt and quench of the insulator on the channel with PET-MAD, 10 runs (274 atoms): 1,018 to 2,851 s each on 16 vCPUs (AMD EPYC, Intel Xeon).", "r²SCAN relaxation of the stack in the DFT code, 10 runs (370 atoms): 325 to 964 s each on 16 vCPUs (Intel Xeon)."]}